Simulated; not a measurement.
{"formula": "CaSiTeO6", "space_group": "P-31c", "property": "band gap", "method": {"name": "HSE06, without phonons or spin–orbit coupling, but for the values that name the coupling", "program": "dft"}, "notes": ["HSE06's band edges were sought on its k-mesh, at points where the ground state's bands lie at or near their edges, and where its own levels pointed to a narrower gap. So a place that symmetry doesn't fix is usually taken from those bands, and is only rough.", "The change that spin–orbit coupling makes to the gap is from HSE06 made self-consistent with it.", "Coordinates of k are in the reciprocal axes of the conventional cell."], "values": {"band_gap_eV": 5.51, "gap_type": "indirect", "valence_top_at": "near k = (0.33, 0.33, 0.46)", "conduction_bottom_at": "Γ", "least_direct_gap_eV": 5.64, "least_direct_gap_at": "Γ", "band_gap_with_spin_orbit_eV": 5.51, "least_direct_gap_with_spin_orbit_eV": 5.64}, "structure": {"cell": {"a": 4.922, "c": 10.139}, "sites": [["Ca", "2b", 0, 0, 0], ["Si", "2c", "1/3", "2/3", 0.25], ["Te", "2d", "2/3", "1/3", 0.25], ["O", "12i", 0.0193, 0.385, 0.1482]], "relaxed_in": "r²SCAN", "starting_structure": "a calculated one from the Alexandria database"}, "ground_state": {"method": "r²SCAN", "program": "dft", "energy_above_hull_meV_per_atom": 8, "band_gap_eV": 4.32, "band_gap_with_spin_orbit_eV": 4.33, "magnetic_order": "none"}, "notes_on_the_results": {"on_the_method": {"known_error": "In our tests on crystals other than halides to which it gave 4 to 6 eV, HSE06 missed 14 measured band gaps by 0.4 eV on average, nearly always too narrow, and 28 edges of absorption by as much, either way."}}, "run_times": {"this_property": ["HSE06 single point with band energies, 2 runs (18 atoms, 32 k-points): 19 s (bands at 2 k-points) and 21 s (bands at 1 k-point) on 16 vCPUs (AMD EPYC).", "HSE06+SOC single point with band energies (18 atoms, 32 k-points, bands at 1 k-point): 85 s on 16 vCPUs (AMD EPYC).", "Together these used 33 vCPU-minutes."]}}